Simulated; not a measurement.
{"formula": "Sr2Pd3Ga5", "space_group": "Ibam", "property": "optical response and colour of a metal", "method": {"name": "r²SCAN", "program": "dft", "known_error": "In our tests on 21 metals, its reflectance near 633 nm missed the measured one by 4 percentage points in the median, but by 19 to 28 in copper, TiN and AuAl₂, and in an earlier test by 38 in VN."}, "notes": ["The spectrum is that of independent particles, without local fields or spin–orbit coupling. The free electrons' damping isn't calculated, but taken as 0.1 eV. The transitions between bands are smeared by 0.1 eV, and their lifetimes, which would smooth peaks and dips, are left out.", "A reflectance is a flat surface's at normal incidence, and the colour is that of its mirror reflection in daylight. They and ε are means over polarisations. The film is free-standing and has that mean ε, and the sunlight is AM1.5G. The sphere is far smaller than the wavelength, and a value for a range is a mean over photon energy.", "The lowest plasmon is taken as the first energy at which ε₁ rises through zero with an ε₂ under 2, or under 5 if that zero is sharp. The strongest peak of energy loss can lie far higher. Over 8 eV ε₁ often grazes zero, so the plasmon can be many eV wide, and another zero could have counted. Its energy hasn't been tested against measurement."], "structure": {"cell": {"a": 10.4, "b": 12.789, "c": 5.985}, "sites": [["Sr", "8j", 0.2303, 0.3663, 0], ["Pd", "4a", 0, 0, 0.25], ["Pd", "8j", 0.0994, 0.6392, 0], ["Ga", "4b", 0.5, 0, 0.25], ["Ga", "8g", 0, 0.2162, 0.25], ["Ga", "8j", 0.1558, 0.103, 0]], "relaxed_in": "r²SCAN", "starting_structure": "a calculated one from the Alexandria database"}, "values": {"unscreened_plasma_energy_of_free_electrons_eV": 3.4, "least_unscreened_plasma_energy_over_polarisations_eV": 2.82, "polarisation_of_plasmon_and_onset": "along c", "lowest_plasmon_eV": 12.56, "interband_onset_eV": null, "reflectance_percent": {"450 nm": 51, "550 nm": 61, "633 nm": 69, "650 nm": 70}, "permittivity_at_633_nm": {"ε1": -11, "ε2": 12}, "interband_ε2": {"0.5 eV": 92, "0.75 eV": 62, "1 eV": 43, "1.25 eV": 34, "1.5 eV": 24, "2 eV": 11, "3 eV": 6.9, "5 eV": 5.8}, "plasmonic_quality_−ε1/ε2_at_633_nm": 0.94, "colour_CIELAB": {"L*": 83, "a*": 0, "b*": 10, "C*": 10}, "sunlight_absorbed_by_an_opaque_piece_percent": 33, "daylight_through_a_10_nm_film_percent": 36, "width_of_hyperbolic_range_eV": 0.0, "absorption_of_a_small_sphere_in_water_um2_per_um3": {"400 to 700 nm": 28, "700 to 1350 nm": 4.1}, "mean_interband_ε2_from_800_to_2500_nm": 47}, "ground_state": {"method": "r²SCAN", "program": "dft", "energy_above_hull_meV_per_atom": 11, "magnetic_order": "none"}, "notes_on_the_results": {"notes": ["The free electrons' plasma energy is 3.40 eV (2.8 along a, 3.3 along b and 4.0 along c). The plasmon is given for light polarised along c, where the crystal conducts best. With the transitions between bands, the lowest plasmon lies at 12.56 eV, where that polarisation's ε₁ rises through zero and ε₂, with the free electrons' part, is 0.86.", "For light polarised along c, the ε₂ of the transitions between bands is already over 1 at 0.3 eV, the lowest energy that is looked at, so no onset is given. A clear window, in which it stays under 1 just above the plasmon, is looked for only where the plasmon lies under 5 eV.", "At 633 nm, by axis, ε is −13 + 13i along a, −12 + 10i along b and −7.7 + 13i along c. Depending on the polarisation, it reflects 72% along a, 73% along b and 62% along c, a contrast of 11 points.", "The absorption of a small sphere of it in water has no strong, clear peak between 0.5 and 5 eV, but rises to 84 μm² per μm³ by 5 eV. The sphere's plasmon needs ε₁ near −3.5 and a small ε₂.", "From 3.32 eV to 4.66 eV, ε₁ is negative for one polarisation and positive for another, and that is the widest of several such stretches. But to count as hyperbolic it has to be larger in size than ε₂ in both, and no such range is 0.05 eV wide. Within that stretch it comes nearest at 4.13 eV, where ε is 1.6 + 6.5i along a, −0.30 + 6.8i along b and −1.4 + 5.7i along c."]}, "run_times": {"this_property": ["r²SCAN single point with independent-particle optics (20 atoms, 192 k-points, 96-point k-mesh for the optics, 305 bands, k·p interpolation between the k-points): 75 s on 16 vCPUs (AMD EPYC)."]}}